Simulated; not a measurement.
{"formula": "La2CuSnO6", "space_group": "P2_1/m", "property": "effective masses", "method": {"name": "r²SCAN without spin–orbit coupling or phonons, as the bare bands' conductivity masses, averaged over each edge's carriers at 300 K", "program": "The DFT code and BoltzTraP2 26.3.1", "known_error": "We have no test on magnets or on bands as narrow as its holes', whose masses depend strongly on the functional, and whose real carriers often hop as small polarons."}, "notes": ["A carrier's mass is the harmonic mean over directions.", "The distance to the next band is the least at one k-point, among the states within 0.1 eV of the edge.", "Spin–orbit coupling on its heavy atoms can change the masses markedly.", "The moments are held in their order, which a real crystal may have lost at 300 K. Another order, even of nearly the same energy, can halve or double a heavy mass.", "Values are capped at 50 mₑ. A heavier mass is only rough, and the interpolation's noise can make it far too light.", "Coordinates of k are in the reciprocal axes of the conventional cell.", "The remaining notes are on the crystal's structure and ground state.", "r²SCAN can choose the wrong magnetic order, or give one to a crystal that really has none."], "caution": "Some of these results are doubtful; see the notes after them.", "values": {"electron_mass_mₑ": 2.5, "electron_masses_by_direction_mₑ": {"along b": 1.6, "along a": 1.7, "normal to the ab plane": "over 50"}, "electron_density_of_states_mass_mₑ": 3.3, "effective_density_of_conduction_states_at_300_K_per_cm3": 1.5e+20, "conduction_bottom_at": "zone-boundary point k = (0, 0, 0.5)", "distance_to_the_next_conduction_band_of_its_spin_eV": 0.9, "hole_mass_mₑ": 3.5, "hole_masses_by_direction_mₑ": {"at 14° from c": 2.9, "at 14° from the normal to the bc plane": 3.9, "along b": 4.1}, "hole_density_of_states_mass_mₑ": 3.6, "effective_density_of_valence_states_at_300_K_per_cm3": 1.7e+20, "valence_top_at": "Γ", "distance_to_the_next_valence_band_of_its_spin_eV": 0.19}, "structure": {"cell": {"a": 7.792, "b": 7.794, "c": 8.599, "beta": 91.35}, "sites": [["La", "2e", 0.21, 0.25, 0.2434], ["La", "2e", 0.229, 0.25, 0.8041], ["La", "2e", 0.7184, 0.25, 0.7885], ["La", "2e", 0.7205, 0.25, 0.2268], ["Cu", "2a", 0, 0, 0], ["Cu", "2b", 0.5, 0, 0], ["Sn", "2c", 0, 0, 0.5], ["Sn", "2d", 0.5, 0, 0.5], ["O", "2e", 0.0753, 0.25, 0.5423], ["O", "2e", 0.4766, 0.25, 0.4164], ["O", "2e", 0.5288, 0.25, 0.0101], ["O", "2e", 0.9663, 0.25, 0.9731], ["O", "4f", 0.0509, 0.5524, 0.7285], ["O", "4f", 0.2485, 0.543, 0.4255], ["O", "4f", 0.2503, 0.0329, 0.0377], ["O", "4f", 0.4415, 0.0517, 0.725]], "relaxed_in": "r²SCAN", "starting_structure": "a calculated one from the Materials Project"}, "ground_state": {"method": "r²SCAN", "program": "dft", "energy_above_hull_meV_per_atom": 19, "magnetic_order": "antiferromagnetic"}, "notes_on_the_results": {"notes": ["Electrons, whose edge lies at the zone-boundary point k = (0, 0, 0.5): 1.65 mₑ along b, 1.69 along a and 54 normal to the ab plane, with a harmonic mean of 2.46. Their density-of-states mass, with all bands and valleys, is 3.29 mₑ. At the edge's own wavevector, the next band of its spin lies 1.25 eV higher. Among the states within 0.1 eV of the edge, that vertical distance falls to about 0.90 eV.", "HSE06 puts the valence top at zone-boundary point k = (0.5, 0.5, −0.5), so the holes' masses may differ from these.", "The gap of these bands, 0.94 eV, is well under HSE06's, 3.30, but HSE06 can overstate the gaps of such compounds, so either may be the nearer.", "The remaining notes are on the crystal's structure and ground state.", "Without a U, the gap in r²SCAN of a compound with moments on an open d shell can be several times too narrow."]}, "run_times": {"this_property": ["r²SCAN single point with band energies, 9 runs (40 atoms, 90 k-points, spin-polarised): from 2.0 min (bands at 61 k-points) to 4.2 min (bands at 160 k-points) on 16 vCPUs (AMD EPYC), summing to 29 min.", "BoltzTraP2, band interpolation and Boltzmann transport (40 atoms, 12 bands, 591 irreducible k-points): 8 s on 4 vCPUs (Intel Xeon).", "Together these used 7.7 vCPU-hours."]}}